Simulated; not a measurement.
{"property": "binding energies and charge levels of a defect pair", "host": "monoclinic ZrO₂", "formula": "ZrO2", "space_group": "P2_1/c", "defect": "Ca on a site of Zr next to F on a site of O", "symbol": "Ca_Zr–F_O", "method": "The defects' values and the gaps are calculated by DFT, and not measured. The main ones are the hybrid HSE06's, with PBE0's and r²SCAN's beside them where those were obtained. The program is the DFT code, a plane-wave PAW code, at 420 eV, with one mean-value k-point in each supercell. In every functional the cell is held at r²SCAN's lattice, and the host's sites and the distances between them are r²SCAN's. At each charge r²SCAN relaxed many starts in the small cell (sites, bonds made or broken, spins and random moves), and the best of those in the main cell. HSE06 then relaxed the best few at the charges that might be stable, with further starts where a carrier might settle on one atom. PBE0, whose gap is wider, relaxed HSE06's lowest states again. Charged cells have Kumagai and Oba's correction (Phys. Rev. B 89, 195205), by our own code, with the static permittivity. Band edges are the perfect crystal's in the same functional, a hybrid's from a coarse mesh plus r²SCAN's change to a fine one, and they aren't shifted to the measured gap. As a check of the size, r²SCAN's lowest structures were relaxed again in the large cell. There is no spin–orbit coupling, dispersion term or vibrational energy. Each run's spin is collinear and fixed. Open shells with no net spin were tried only on dangling bonds in a covalent crystal, or where some moments had turned over by themselves. Holes on separate anions were mostly tried only with parallel spins, so their net spin is undecided.", "known_error": "Against 60 measured levels of pairs, most of them in Si and none a deep one in an oxide, this method's HSE06 missed by 0.09 eV on average and by at most 0.42, so close levels or spins may be in the wrong order, and 14 of the 60 came out metastable or at or beyond a band's edge. Against 18 measured binding energies HSE06 missed by 0.21 eV on average and by at most 0.74, nearly always binding too strongly. Other functionals' values weren't checked against measurements. Levels in wide-gap oxides and nitrides are probably less sure, since they move with the share of exact exchange. The large cell moved about 95% of r²SCAN's levels and bindings by 0.09 eV or less, though it tends to move a layered host's further. Searching 61 defects again, with three times the random moves, found a lower state in HSE06 for 5 of them, by 0.2 to 0.5 eV, and at 7 of 183 stable charges.", "definitions": "The two parts are nearest neighbours of their kinds of site, and an interstitial lies beside its partner or on an atom beside it. A binding energy is the separate parts' energy less the pair's, so it's positive where they attract. At a fixed charge the parts share it in the cheapest way that their counted states allow, which may leave a hole (h⁺) or an electron (e⁻) to the crystal. At a given Fermi level each has its own stable charge, and electrons come and go at that level. A neutral defect is the lowest of its neutral state and its charged ones with their carriers given to the crystal, at the band's edge or self-trapped. Each charge has the lowest sites, shape and spin that were found for it, so a level may join states on unlike sites. Levels are thermodynamic. Stable charges, structures and unlabelled values are HSE06's. A level at or just beyond an edge is of a localised state, and may lie inside the real gap, above all where HSE06's is too narrow. Another functional's values are for the same charges, from its own valence band, and may lie outside its own gap. They're left out where no such state was obtained in it, or its lowest isn't counted. A state isn't counted if a carrier has over 30% of its weight spread on the far half of the atoms, so shallow, hydrogen-like levels are missing, and such a donor or acceptor shows as charged across the gap. Nor is one in which the host breaks down at an extreme charge, by joining its anions with more holes than the parts bring or by further atoms leaving their sites, though most that have a milder charge's shape do count, as do most pairs with v_O at +2. Such states weren't searched in full. A state's energy is its cell's less the perfect cell's, with its electrons exchanged at the valence band's top and no reservoir for its atoms. Its nearest atoms are in Å from its middle. An atom's moment is the spin in its share of the cell, which can be a neighbour's dangling bond's. A small v is a vacancy.", "notes_with_values_in_HSE06_unless_they_name_another_method": ["Some of these results are doubtful; see the notes after them."], "band_gap_eV": {"HSE06": 5.21, "PBE0": 5.97, "r2SCAN": 4.16}, "binding_energies": {"at_fixed_charge": [{"reaction": "Ca_Zr(0) + F_O(+1) → Ca_Zr–F_O(+1)", "binding_eV": {"HSE06": 0.59, "PBE0": 0.59, "r2SCAN": 0.58, "r2SCAN_in_the_large_cell": 0.57}}, {"reaction": "Ca_Zr(-2) + F_O(+1) → Ca_Zr–F_O(-1)", "binding_eV": {"HSE06": 0.87, "PBE0": 0.88, "r2SCAN": 0.86, "r2SCAN_in_the_large_cell": 0.87}}], "by_fermi_level_in_HSE06": [{"fermi_level": "the host's own trapped hole's", "reaction": "Ca_Zr(0) + F_O(+1) → Ca_Zr–F_O(+1)", "doubt": "Undecided, since in HSE06 it would move by -1.1 eV with the rearranged states that aren't counted.", "binding_eV": {"HSE06": 0.59}}, {"fermi_level": "mid-gap", "reaction": "Ca_Zr(-2) + F_O(+1) → Ca_Zr–F_O(-1)", "binding_eV": {"HSE06": 0.87}}, {"fermi_level": "the conduction band's bottom", "reaction": "Ca_Zr(-2) + F_O(0) → Ca_Zr–F_O(-1) + e⁻", "binding_eV": {"HSE06": 0.74}}], "between_neutral_defects_in_HSE06": {"binding_eV": {"HSE06": 4.12}, "with_their_carriers_in_the_crystal": []}, "further_apart_in_r2SCAN": {"charge": -1, "about": "Some pairings beyond nearest neighbours, on the nearest pair's kinds of site, each relaxed once at its spin, with no search. A negative energy means that it's bound more strongly.", "pairings": [{"sites_apart_Å": 3.61, "energy_above_the_nearest_pair_eV": {"r2SCAN": 0.5}}, {"sites_apart_Å": 3.75, "energy_above_the_nearest_pair_eV": {"r2SCAN": 0.56}}, {"sites_apart_Å": 3.96, "energy_above_the_nearest_pair_eV": {"r2SCAN": 0.52}}, {"sites_apart_Å": 4.31, "energy_above_the_nearest_pair_eV": {"r2SCAN": 0.55}}, {"sites_apart_Å": 4.57, "energy_above_the_nearest_pair_eV": {"r2SCAN": 0.54}}, {"sites_apart_Å": 4.81, "energy_above_the_nearest_pair_eV": {"r2SCAN": 0.51}}, {"sites_apart_Å": 4.91, "energy_above_the_nearest_pair_eV": {"r2SCAN": 0.56}}, {"sites_apart_Å": 5.02, "energy_above_the_nearest_pair_eV": {"r2SCAN": 0.56}}]}}, "stable_charges_in_HSE06": [1, -1], "charge_transition_levels": [{"transition": "(+1/-1)", "above_valence_band_eV": {"HSE06": 1.12, "PBE0": 1.5, "r2SCAN": 0.35, "r2SCAN_in_the_large_cell": 0.36}, "below_conduction_band_in_HSE06_eV": 4.09}], "levels_of_metastable_charges_between": [{"transition": "(+1/0)", "above_valence_band_eV": {"HSE06": 1.54, "r2SCAN": 0.63}, "below_conduction_band_in_HSE06_eV": 3.67}, {"transition": "(0/-1)", "above_valence_band_eV": {"HSE06": 0.69, "r2SCAN": 0.06}, "below_conduction_band_in_HSE06_eV": 4.51}], "parts_alone": {"Ca_Zr": {"stable_charges_in_HSE06": [0, -2], "charge_transition_levels": [{"transition": "(0/-2)", "above_valence_band_eV": {"HSE06": 1.26, "PBE0": 1.64, "r2SCAN": 0.49, "r2SCAN_in_the_large_cell": 0.5}, "below_conduction_band_in_HSE06_eV": 3.95}], "levels_of_metastable_charges_between": [{"transition": "(0/-1)", "above_valence_band_eV": {"HSE06": 1.67, "PBE0": 2.05, "r2SCAN": 0.75, "r2SCAN_in_the_large_cell": 0.77}, "below_conduction_band_in_HSE06_eV": 3.54}, {"transition": "(-1/-2)", "above_valence_band_eV": {"HSE06": 0.85, "PBE0": 1.23, "r2SCAN": 0.23, "r2SCAN_in_the_large_cell": 0.24}, "below_conduction_band_in_HSE06_eV": 4.36}]}, "F_O": {"stable_charges_in_HSE06": [1, 0], "charge_transition_levels": [{"transition": "(+1/0)", "above_valence_band_eV": {"HSE06": 5.07, "PBE0": 5.48}, "below_conduction_band_in_HSE06_eV": 0.14}]}}, "states": [{"method": "HSE06", "charge": 1, "stable_for_fermi_levels_eV": [0.0, 1.12], "net_spin_μB": 0, "structure": "One Ca lies on a 7-fold site of Zr, with 6 O at 2.24 to 2.47 Å and 1 F at 2.25 Å. One O lies between the sites, with 1 O at 1.44 Å, 2 Zr at 2.16 to 2.46 Å and 1 Ca at 2.47 Å. One F lies on a 3-fold site of O, with 2 Zr at 2.11 to 2.23 Å, 1 Ca at 2.25 Å and 4 O at 2.49 to 2.73 Å. A 3-fold site of O is empty, 2.05 Å from the Ca, 1.43 Å from the O and 2.92 Å from the F.", "energy_eV": {"HSE06": 2129.974}, "of_which_Kumagai_Oba_correction_eV": 0.013, "nearest_atoms": ["Ca -1.28 0.03 0.36", "O 0.77 -0.84 -0.72", "F 0.01 1.75 -0.32", "O 0.82 -1.71 -1.87", "Zr 1.79 2.85 -0.02", "Zr 1.79 -2.63 -0.08", "Zr -0.83 2.36 -2.29", "O -2.03 -1.48 -1.11", "O 2.55 -1.40 1.54", "O -0.36 0.81 2.30", "O -2.43 -1.51 1.65", "O -2.88 1.31 1.46", "Zr 1.28 -0.19 2.75", "O -2.35 1.26 -1.34", "Zr 2.15 -0.19 -2.65", "O 0.93 3.44 -1.89", "O 3.28 -1.37 -1.06", "O 0.08 -1.78 3.24", "O 0.49 4.24 0.71", "O -0.07 -3.48 -0.28", "O 0.41 0.86 -2.95", "O 2.33 1.29 1.38", "O -1.89 3.88 -1.02", "O 2.81 1.25 -1.24"], "next_state_found": {"method": "HSE06", "higher_by_eV": {"HSE06": 0.19}, "net_spin_μB": 0, "structure": "One Ca lies on a 7-fold site of Zr, with 6 O at 2.21 to 2.31 Å and 1 F at 2.23 Å. One O lies between the sites, with 1 O at 1.45 Å, 2 Zr at 2.29 to 2.54 Å and 1 Ca at 2.30 Å. One F lies on a 3-fold site of O, with 2 Zr at 2.15 to 2.24 Å, 1 Ca at 2.23 Å and 3 O at 2.44 to 2.70 Å. A 3-fold site of O is empty, 2.20 Å from the Ca, 1.35 Å from the O and 2.84 Å from the F."}}, {"method": "HSE06", "charge": 0, "stable_for_fermi_levels_eV": null, "net_spin_μB": 1, "structure": "One Ca lies on a 7-fold site of Zr, with 1 F at 2.23 Å and 6 O at 2.26 to 2.40 Å. One F lies on a 3-fold site of O, with 2 Zr at 2.11 to 2.25 Å, 1 Ca at 2.23 Å and 2 O at 2.50 to 2.62 Å. Those two atoms are 2.23 Å apart. Its largest moments, in μB, are 0.61 on O and 0.36 on O.", "energy_eV": {"HSE06": 2131.511}, "of_which_Kumagai_Oba_correction_eV": 0}, {"method": "HSE06", "charge": -1, "stable_for_fermi_levels_eV": [1.12, 5.21], "net_spin_μB": 0, "structure": "One Ca lies on a 7-fold site of Zr, with 6 O at 2.20 to 2.40 Å and 1 F at 2.25 Å. One F lies on a 3-fold site of O, with 2 Zr at 2.11 to 2.24 Å, 1 Ca at 2.25 Å and 2 O at 2.49 to 2.63 Å. Those two atoms are 2.25 Å apart.", "energy_eV": {"HSE06": 2132.205}, "of_which_Kumagai_Oba_correction_eV": 0.147, "nearest_atoms": ["Ca 0.65 0.84 -0.38", "F -0.65 -0.84 0.38", "Zr -2.41 -1.95 0.06", "O -1.26 1.88 -0.71", "Zr 0.22 -1.47 2.34", "O 1.38 2.34 1.15", "O -0.22 -0.01 -2.35", "O 1.83 2.40 -1.63", "O 2.29 -0.45 -1.43", "O 1.74 -0.39 1.38", "O -1.54 -2.56 1.94", "O -1.01 0.04 2.97", "O -1.12 -3.35 -0.67", "O -3.00 -0.42 -1.33", "O -3.40 -0.33 1.29", "O 1.26 -3.00 1.05"], "next_state_found": {"method": "HSE06", "higher_by_eV": {"HSE06": 0.08}, "net_spin_μB": 0, "structure": "One Ca lies on a 7-fold site of Zr, with 6 O at 2.22 to 2.40 Å and 1 F at 2.35 Å. One F lies on a 3-fold site of O, with 2 Zr at 2.16 to 2.17 Å, 1 Ca at 2.35 Å and 4 O at 2.65 to 2.74 Å. Those two atoms are 2.35 Å apart."}}, {"method": "HSE06", "charge": -3, "stable_for_fermi_levels_eV": null, "net_spin_μB": 0, "structure": "One F lies between the sites, with 2 Zr at 2.14 to 2.31 Å, 4 O at 2.36 to 2.57 Å and 1 Ca at 2.38 Å. One Ca lies on a 7-fold site of Zr, with 6 O at 2.25 to 2.48 Å and 1 F at 2.38 Å. A 3-fold site of O is empty, 1.43 Å from the F and 1.92 Å from the Ca. Those two atoms are 2.38 Å apart.", "energy_eV": {"HSE06": 2143.998}, "of_which_Kumagai_Oba_correction_eV": 0.844}], "search": {"charges_tried": [-3, -2, -1, 0, 1, 2], "r2SCAN_relaxations_in_the_small_cell": 399, "r2SCAN_relaxations_in_the_main_cell": 31, "HSE06_relaxations": 22}, "host_crystal": {"lattice": "relaxed in r²SCAN", "primitive_cell_Å": ["5.1540 0.0000 -0.0098", "0.0000 5.2256 0.0000", "-0.8618 0.0000 5.2606"], "atoms_Å": ["Zr 0.9036 0.2201 1.5249", "Zr 3.3885 5.0055 3.7259", "Zr 3.8195 2.8328 1.0956", "Zr 0.4727 2.3927 4.1552", "O -0.1904 3.8812 2.7459", "O 4.4826 1.3444 2.5049", "O 4.0516 1.2684 5.1352", "O 0.2405 3.9572 0.1156", "O 1.6574 0.8734 3.4432", "O 2.6348 4.3522 1.8076", "O 2.2039 3.4861 4.4379", "O 2.0883 1.7394 0.8129"], "static_permittivity_in_r2SCAN_xx_yy_zz": [22.5, 21.0, 16.8], "supercells": {"small": {"atoms": 72, "nearest_image_Å": 9.6}, "main": {"atoms": 144, "nearest_image_Å": 12.5, "matrix": [[-1, -2, -1], [1, -2, 1], [-2, 1, 1]], "k_point": [0.23, -0.23, 0.208]}, "large": {"atoms": 288, "nearest_image_Å": 16}}}, "notes_on_the_results": {"notes_with_values_in_HSE06_unless_they_name_another_method": ["Ca_Zr–F_O(+1) has more of the host's atoms off their sites than at -1, so its further carriers may be held by the rearranged host as much as by the defect.", "Ca_Zr–F_O(+2) has a state in which atoms of the host have joined or left their sites to take the further holes, which isn't counted. It would lie under the less positive charges for a Fermi level below 0.40 eV.", "Ca_Zr(0) has more of the host's atoms off their sites than at -2, so its further carriers may be held by the rearranged host as much as by the defect.", "Ca_Zr(+1) has a state in which atoms of the host have joined or left their sites to take the further holes, which isn't counted. It would lie under the less positive charges for a Fermi level below 0.85 eV.", "Ca_Zr(+2) has a state in which atoms of the host have joined or left their sites to take the further holes, which isn't counted. It would lie under the less positive charges for a Fermi level below 0.83 eV.", "In HSE06 the host traps a hole by itself, 0.17 eV from the band's edge, so a further one that a defect holds no more than 0.05 eV deeper isn't counted."]}, "run_times": ["search of many r²SCAN relaxations, four at a time, in the small cell, 10 runs (72 atoms): 676 to 2,729 s each on 16 vCPUs (AMD EPYC, Intel Xeon).", "r²SCAN relaxation, in the main cell, 40 runs: 30 to 298 s each on 8 vCPUs (AMD EPYC, Intel Xeon).", "HSE06 band edges, in the primitive cell (12 atoms): 15 s on 32 vCPUs (AMD EPYC).", "r²SCAN band edges, in the primitive cell, 2 runs (12 atoms): 4 to 33 s each on 32 vCPUs (AMD EPYC).", "HSE06 relaxation, in the main cell, 23 runs: 6 to 31 s each on one H100.", "r²SCAN relaxation, in the large cell, 3 runs: 4 to 6 s each on one H100.", "PBE0 relaxation, in the main cell, 3 runs: 5 to 7 s each on one H100.", "PBE0 band edges, in the primitive cell (12 atoms): 13 s on 32 vCPUs (AMD EPYC)."]}